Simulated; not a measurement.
{"formula": "Ir4Zn2SnGe", "space_group": "P4/mmm", "property": "band gap", "method": {"name": "HSE06, without phonons or spin–orbit coupling", "program": "dft", "known_error": "In our tests HSE06 closed several narrow gaps, of up to 0.3 eV, and an optical one of 0.75 eV. A zero can also be false where the real crystal has a lower symmetry."}, "values": {"band_gap_eV": 0.0, "band_gap_with_spin_orbit_eV": null}, "structure": {"cell": {"a": 4.161, "c": 6.707}, "sites": [["Ir", "4i", 0, 0.5, 0.2324], ["Zn", "1a", 0, 0, 0], ["Zn", "1d", 0.5, 0.5, 0.5], ["Sn", "1b", 0, 0, 0.5], ["Ge", "1c", 0.5, 0.5, 0]], "relaxed_in": "r²SCAN", "starting_structure": "a calculated one from the Open Quantum Materials Database"}, "ground_state": {"method": "r²SCAN", "program": "dft", "energy_above_hull_meV_per_atom": 82, "band_gap_eV": 0.0, "band_gap_with_spin_orbit_eV": 0.0, "magnetic_order": "none"}, "notes_on_the_results": {"notes": ["HSE06 with spin–orbit coupling wasn't run, since so plain a metal would have no gap with it either."]}, "run_times": {"this_property": ["HSE06 single point with band energies (8 atoms, 128 k-points, bands at 6 k-points): 19 s on 16 vCPUs (AMD EPYC)."]}}